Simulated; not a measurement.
{"formula": "LaTi2Fe9", "space_group": "R-3m", "property": "orbital make-up of the electronic states", "method": {"name": "r²SCAN, with Löwdin's projections of the states", "program": "our DFT code", "known_error": "In our tests on 61 crystals, our DFT code and VASP agreed within 0.05 eV on a centre and 1 point on a share nine times in ten, but another choice of orbitals often changes a share by 10 to 60% of itself, and typically moves a centre by 0.1 eV, or by 0.3 for an early metal's d and 0.7 for a metal's p."}, "notes": ["Our DFT code projects the states on free atoms' orbitals, made orthogonal by Löwdin's method, and our own script averages over energy, so counts and shares are approximate.", "A shell's centre is the mean energy of the middle 80% of its filled states, over all its element's atoms, and its marks are the means around their 10% and 90% points. Its count includes its share of the bonds, so a formally empty shell has one too.", "Energies are from the Fermi level, and states are counted down to −12 eV, or −17 for La 5d and Ti 3d. A shell may have gaps between its marks, so its centre is a mean and needn't be a level. Weight in a distant band can pull a mark far out, and the centre too.", "Densities of states are of both spins, and are converged to about 5%, except beside narrow peaks and in dips. Those at the Fermi level are averaged over about 0.1 eV, so beside a steep edge they take in its tail.", "The rest of the states lies in shells that aren't named, such as most elements' outer s, or in no orbital, as between the atoms. Most metals' empty p shells aren't projected on, so their neighbours' counts and shares take in part of that weight.", "The d shell of La is wide enough to take in part of the neighbours' states, so its weight in the filled states and at the Fermi level can be too high.", "The f shell of La is empty in the free atom, so its count is mixed in from other states, and its weight in the filled states and at the Fermi level depends much on the projection.", "The remaining notes are on the crystal's structure and ground state.", "r²SCAN puts the magnetic metals Cr, Fe and Co too low in energy beside many of their compounds, so one that has been made can seem unstable, most of all where that element is among its competing phases.", "r²SCAN can give a metal moments that are too large, or that the real one lacks, and can choose the wrong order."], "structure": {"cell": {"a": 4.99, "c": 23.944}, "sites": [["La", "3a", 0, 0, 0], ["Ti", "6c", 0, 0, 0.1451], ["Fe", "3b", 0, 0, 0.5], ["Fe", "6c", 0, 0, 0.3331], ["Fe", "18h", 0.1652, 0.8348, 0.2459]], "relaxed_in": "r²SCAN", "starting_structure": "a guess, made by putting other elements into a known structure and scaling its cell"}, "values": {"filled_shells": {"La 5d": {"electrons_per_atom": 2.8, "centre_eV": -2.64, "lower_mark_eV": -4.9, "upper_mark_eV": -0.7}, "La 4f": {"electrons_per_atom": 0.3, "centre_eV": -1.64, "lower_mark_eV": -3.7, "upper_mark_eV": -0.4}, "Ti 3d": {"electrons_per_atom": 2.8, "centre_eV": -1.85, "lower_mark_eV": -3.8, "upper_mark_eV": -0.6}, "Fe 3d": {"electrons_per_atom": 6.7, "centre_eV": -2.52, "lower_mark_eV": -4.3, "upper_mark_eV": -0.9}}, "states_at_the_fermi_level_per_eV_per_atom": 0.56, "mean_states_per_eV_per_atom_in_ranges_from_the_fermi_level": {"−1.5 to 0 eV": 1.13, "−0.3 to 0 eV": 0.52, "0 to 0.3 eV": 0.55, "0 to 1.5 eV": 0.96}, "shares_at_the_fermi_level_percent": {"Fe 3d": 58, "Ti 3d": 14, "La 5d": 5, "La 4f": 1, "the rest": 22}, "states_at_the_fermi_level_per_eV_per_atom_of_its_element": {"La 5d": 0.31, "La 4f": 0.052, "Ti 3d": 0.47, "Fe 3d": 0.44}}, "ground_state": {"method": "r²SCAN", "program": "our DFT code", "energy_above_hull_meV_per_atom": 70, "magnetic_order": "ferrimagnetic"}, "notes_on_the_results": {"notes": ["Within 1.5 eV of the Fermi level the density of states, per eV and atom and averaged over about 0.1 eV, is highest (1.75) at −0.85 eV. Within 1.5 eV of the Fermi level it is lowest (0.51) at −0.30 eV."]}, "run_times": {"this_property": ["Our DFT code, r²SCAN single point with density of states (12 atoms, 8×8×8 k-mesh, 16×16×16 k-mesh for the density of states, spin-polarised): 78 s on 16 vCPUs (AMD EPYC)."]}}